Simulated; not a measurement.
{"formula": "Cu2NiSn", "space_group": "Fm-3m", "property": "relaxed structure and ground state", "method": {"name": "AM05", "program": "VASP 6.6.1", "in_general": "The crystal is relaxed with density functional theory in VASP, a plane-wave PAW code, using AM05, a GGA functional, with spin. DFT starts from a learned potential's guess (PET-MAD or PET-OMat) where that lies near the starting structure, and from the starting structure too where the guess goes far. A few collinear magnetic orders are tried wherever a moment survives, and the relaxation keeps the starting symmetry unless such an order lowers it. All this is at 0 K, for perfectly ordered crystals, without zero-point energy, spin–orbit coupling, a Hubbard U or long-range dispersion forces. VASP gives the energies, forces and stresses, and our own optimiser moves the atoms and the cell, with the stress corrected for the finite cutoff."}, "structure": {"cell": {"a": 5.97}, "sites": [["Cu", "8c", 0.25, 0.25, 0.25], ["Ni", "4a", 0, 0, 0], ["Sn", "4b", 0.5, 0.5, 0.5]], "relaxed_in": "AM05", "starting_structure": "a calculated one from the Materials Project", "before_relaxation": {"space_group": "Fm-3m", "cell": {"a": 6.051}, "sites": [["Cu", "8c", 0.25, 0.25, 0.25], ["Ni", "4a", 0, 0, 0], ["Sn", "4b", 0.5, 0.5, 0.5]]}}, "values": {"volume_Å3_per_atom": 13.3, "density_g_per_cm3": 9.5, "formation_energy_eV_per_atom": 0.002, "band_gap_eV": 0.0, "magnetic_order": "none"}, "notes_on_the_results": {"notes": ["Relaxed Cu₂NiSn: space group Fm-3m, 4 atoms in the primitive cell, 13.30 Å³ per atom, 9.50 g/cm³", "Neighbours: Cu has 4 Sn at 2.59 Å, 4 Ni at 2.59 Å and 6 Cu at 2.99 Å. Ni has 8 Cu at 2.59 Å and 6 Sn at 2.99 Å. Sn has 8 Cu at 2.59 Å and 6 Ni at 2.99 Å.", "Formation energy: 0.002 eV per atom, from fcc Cu (space group Fm-3m), ferromagnetic fcc Ni (space group Fm-3m) and grey Sn (space group Fd-3m).", "Magnetism: no moments. No lower state came from starting with parallel spins.", "Band gap (AM05): none, so it is a metal. The density of states at the Fermi level, averaged over about 0.1 eV, is 0.41 per eV per atom."]}, "run_times": {"this_calculation": ["The learned potential PET-OMat, first guess at the structure, which DFT may not use (4 atoms): 7 s on 4 vCPUs (Intel Xeon).", "VASP, AM05 single point, 3 runs (4 atoms, light settings): from 10 s (432 k-points) to 27 s (432 k-points, spin-polarised) on 16 vCPUs (Intel Xeon), summing to 54 s.", "The learned potential PET-OMat, finite-difference Hessian to precondition DFT's relaxation, 2 runs (4 atoms): 7 to 11 s each on 4 vCPUs (Intel Xeon).", "VASP, AM05 relaxation, 2 runs (4 atoms, 3 steps): 54 s (7×7×7 k-mesh) and 98 s (13×13×13 k-mesh) on 16 vCPUs.", "VASP, AM05 single point with band energies (4 atoms, 1,024 k-points, bands at 83 k-points): 42 s on 16 vCPUs (AMD EPYC).", "Together these used 68 vCPU-minutes."]}}